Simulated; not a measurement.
{"film": "Al3Ti", "face": "Al₃Ti(110)", "precursor": "TiI4", "co_reactants": ["AlCl3", "H2"], "about": "A calculated cycle of thermal atomic layer deposition (ALD), in growth on one face of the film itself, so it says nothing of nucleation on another material. Its values are calculated, and use a measurement only where they say so. The precursor and the process may never have been tried, and volatility wasn't calculated. * marks an adsorbed species, (g) a gas and (s) a solid. Formulas show which atoms are joined, and no multiple bonds.", "caveat": "In rev-vdW-DF2's tests of this slab with Cl, CO and an adatom, a finer k-mesh than the energies' moved an energy of adsorption by up to 0.03 eV (1.9%), a wider cell (where the site was the same) by 0.007 eV (0.5%), and more held layers by 0.07 eV (4.5%), where the percentages are of those energies' mean size.", "series": ["Thermal ALD on Al₃Ti(110) with AlCl3 and then H2, in which the metal's precursor changes", "Thermal ALD on Al₃Ti(110) from TiI4, in which the co-reactant changes", "Thermal ALD from TiI4 and AlCl3 and then H2, in which the film or its face changes"], "conditions": "TiI4 at 10 Pa for 2 s, then AlCl3 at 100 Pa for 10 s, then H2 at 100 Pa for 10 s, each followed by 5 s in vacuum. Single AlCl3 units are in equilibrium with larger molecules, which are taken to land as such units with no barrier.", "method": {"slab": "The slab was cut from the crystal at rev-vdW-DF2's lattice (a = 3.833, c = 8.610 Å), and is 8.1 Å thick, with its lowest 57% of atoms held and Al outermost. In rev-vdW-DF2 it had the lowest surface energy of 23 endings of 9 low-index faces that aren't polar, each in its smallest cell, at chemical potentials midway between those of the film's equilibria with its two neighbouring solids.", "dft": "Plane-wave PAW DFT in our DFT code. Each adsorbed fragment and each step was calculated alone on a slab about 11 to 14 Å wide. Learned potentials proposed poses and paths, and rev-vdW-DF2 gave the structures and the adsorbates' harmonic vibrations. r²SCAN+rVV10, optB88-vdW and RPBE are single points on those. optB88-vdW is close kin to rev-vdW-DF2, so their agreement shows little. RPBE has no dispersion, and can leave a molecule unbound on those structures, which acts as a false barrier to its landing, so its kinetics means little for bulky precursors.", "network": "The steps were listed by rule: the loss of each ligand, the scissions of small fragments, chosen transfers of H and of ligands, and the ways to volatile products. A step outside that list may be faster. A metal complex or silane that any of our cycles doses is taken only in the pose in which it lands, even where a step makes it on the face. Some have a form that is lower by 0.2 to about 2 eV, so such a step can be far too slow. The co-reactant by itself runs on all this cycle's steps, which depend on the precursor's ligands, so its own deposit, and whether growth counts as self-limited, can differ greatly between cycles on one face.", "rates": "Harmonic transition-state theory, on the adsorbates' own modes less a saddle's lowest, with those under 50 cm⁻¹ raised to that, and ideal gases with their full entropy. There's no tunnelling, and equivalent paths count once. Diffusion and a molecule's landing in its adsorbed state are assumed to have no barrier. An atom joins or leaves a solid, with no barrier, as a bare adatom. On a flat face a lone one usually lies well above the solid, so the last ligand may leave more easily at a real step or island. A metal atom can also do so with one of the face's O, as at a kink, and in a further run with one halogen. Either can give etching, which may or may not be real. Where DFT's layers of a compound film's own elements, or of Al or Zn, gather into islands, atoms also pass straight between those and the solids, which can speed etching as well as growth, though a step's values are a lone adatom's. Other atoms first have to leave theirs.", "simulation": "Our own mean-field rate equations, with 15 sites a nm² and nothing fitted to measurements, ran from the clean face for up to 100 cycles. Residues can go on building up for thousands, so even a growth that isn't marked as still changing may later fall, or stop. By-products never return, one with a metal, Si or B but no C or H leaves no faster than its vapour pressure in that functional allows (where it isn't also a reactant, and the calculated solids and 100 Pa of O2 can make it up; RPBE's is often many powers of ten above the others', and can give false etching), and the face keeps its structure. In a cycle, residues stay on top and block the face, and a solid that their chemical potentials favour is only noted. The precursor was also run by itself, on the steps that all its cycles on this face share, and once more with its metal's carbides, nitrides, oxides and phosphides free to grow and one atomic layer of the film within reach. Any carbon of its own can also become graphite, with no barrier, in a third such run, and in no other. In those three its own O, and its N except on a nitride, are crowded as its other fragments are. No other solid has a surface of its own, so the model can miss the growth of an oxide that ends a real window. The cycles ended sooner only where they repeated exactly, or were very slow to integrate. Any others are marked as still changing if their deposit varied by over 5% plus 0.005 atoms a nm² in the last 30, unless they swing. A swing's mean can depend on the time steps. The metal and each calculated compound of the film's two elements can grow, with no barrier to nucleation or to mixing, though a bare metal atom reaches a compound only through its pure solid, and one atomic layer of the earlier film can react in each cycle, or in the whole of a reactant's run by itself. Many windows rest on that depth. Bare foreign adatoms that are under 1e-20 a site name no solid, unless the face also holds islands of them, or bare carbon chains. A gas whose solids weren't calculated is assumed to have another halide's vapour pressure: TiI3 takes TiBr3's. In rev-vdW-DF2 at 300 °C, 37 pairs of one metal's like chlorides, bromides and iodides, of which at least one was under 100 Pa, differed by a mean 0.8 powers of ten (6% of the free energy of vaporisation), and Mo's and Rh's fluorides by up to 4.", "crowding": "A fragment's binding weakens as in DFT's layers of it, or of one with the same two or more atoms other than H, and steeply beyond the densest, which a small cell can make too sharp for a large ligand. Any other, and NH3, is raised by the layer's spreading pressure times its van der Waals footprint, and if it's volatile by at most its binding. Any attraction in DFT's layers is left out, unless single atoms gather into islands. A gas with a calculated vapour pressure counts as volatile above 1e-4 Pa, a sharp switch that can itself start or stop the growth. Only this cycle's own layers lend their curves, so another cycle on this face may crowd the same fragment differently. A molecule that may lie on top of the layer takes almost no room, so one that evaporates slowly can pile up past a layer. A metal complex's saddle is raised as its reactants are, and any other by the mean of its two sides. There are no hydrogen bonds between unlike species, so NH3 and H2O are hindered too much. In 5678 of our rev-vdW-DF2 calculations of a fragment or a saddle in a layer of another, made after this rule was chosen, the mean rise was 0.52 eV, and 0.80 eV by this rule, whose mean error was 0.50 eV (77% of the rises' mean size). 40% of those layers were of O, CO, Cl or F, and 75% on pure metals. A full layer can jam, since a step's products need their whole size in it, which can give a false lack of growth. Growth can be very sensitive to those sizes: making one residue 7% smaller cut one cycle's a hundredfold, and giving fragments that differ only in H their own sizes, in place of one, moved some onsets by over 200 K, in several functionals alike. The model also assumes that H crowds only H, that bare metal atoms crowd only each other, that a co-reactant's own O, N, halogen, Si, B, Al or Zn species crowd only each other (but for O beside a halide or oxide precursor), and that all the rest crowd each other. In DFT's layers those groups do crowd each other. The assumption stands in for a real layer's defects and for reactions on top of it, so the groups' amounts can add up to more than a real face holds. One further run has a single group."}, "checks_against_measurements": ["This model missed our pass mark against published processes (70% of each outcome right, and temperatures within 50 K, better than guessing their median and 75% in order). So did an earlier version, whose cases guided its changes. It ran at its own doses, on flat faces, and is fitted to no case, but wasn't built blind to any. Growth counted, self-limited or not, at any temperature that the paper tried, unless one foreign solid stayed favoured. The figures are rev-vdW-DF2's. Its new cases are too few for a pass. Of 6 processes that grew the metal, it grew it in 3, but all of those are just old cases with one more dose. In 6 that grew an oxide or a nitride, it grew no metal, but nothing else either. For 7 precursors, its temperatures of decomposition were a mean 219 K from the published ones (42% of the absolute temperature; +162 K with its sign), or 120 K (23%; +40 K) if their carbon can become graphite, against 85 K for guessing their median. Many of the published ones are only upper bounds, and one is disputed. On the old cases, which are no test of the changes, it grew the metal in 19 of the 24 that did (RPBE in 4, and rev-vdW-DF2 in 2 if every adsorbate crowds every other), and wrongly in 3 of the 11 that didn't. It was off by 78 K (16%; +58 K) in 18 lowest reported temperatures of growth, against 47 K for guessing, and by 267 K (50%; +255 K) in 8 of decomposition, or 126 K (24%; +37 K) with graphite, against 86 K. Temperatures outside 50 to 650 °C count as those ends, and without graphite 9 of the 15 precursors didn't decompose below 650 °C. Most of the processes that grew the metal burn the ligands of Ru, Rh or Ir, and none confirms the model's growth from a chloride, or of a silicide or an aluminide.", "Against the tabulated enthalpies of 26 whole reactions of 12 precursors (halides, carbonyls and RuO₄), for each molecule of precursor, the mean absolute error was 1.57 eV (47% of the mean size) in rev-vdW-DF2, 1.59 (47%) in r²SCAN+rVV10, 1.94 (57%) in optB88-vdW and 1.76 (52%) in RPBE. Every one was too far uphill in every method, so the methods' spread doesn't show this error. VASP repeated three of them in all but RPBE, and was a further 0.05 to 0.36 eV uphill (2% to 13% of the error). In rev-vdW-DF2, 93 differences between them of over 0.3 eV (5.1 on average) were 15% off, and 95% had the right sign. So rev-vdW-DF2 missed our pass mark (0.5 eV and 15%). For 3 that burn two precursors' ligands, the mean absolute error was 5.53 eV (8.9% of the mean size) in rev-vdW-DF2, 4.46 (7.1%) in r²SCAN+rVV10, 5.67 (9.1%) in optB88-vdW and 4.88 (7.8%) in RPBE. So rev-vdW-DF2 missed our pass mark (the same).", "Against 15 barriers of small molecules on Ru, Rh, Ir and NiAl, derived from measurements (three are those of functionals that match molecular beams, one of them RPBE), the mean absolute error was 0.41 eV (46% of the mean size) in rev-vdW-DF2, 0.50 (55%) in r²SCAN+rVV10, 0.35 (39%) in optB88-vdW and 0.16 (18%) in RPBE. On average rev-vdW-DF2 put the 7 from the gas 0.56 eV (77%) too low, the 5 splittings on the surface 0.29 eV (31%) too low and the 3 recombinations 0.28 eV (22%) too high. In rev-vdW-DF2, 29 differences between them of over 0.2 eV (0.87 on average) were 58% off, and 86% had the right sign. So rev-vdW-DF2 missed our pass mark (0.2 eV and 25%, with differences under 50% off and 85% right in sign). RPBE met it. Trends between faces are barely tested. No measured case had a halogen, a precursor or a large ligand, or was on Mo or a silicide.", "Against 9 binding energies of H, O and small molecules on Ru, Rh and Ir, derived from measurements, the mean absolute error was 0.33 eV (29% of the mean size) in rev-vdW-DF2, 0.49 (43%) in r²SCAN+rVV10, 0.33 (29%) in optB88-vdW and 0.29 (25%) in RPBE. In rev-vdW-DF2, all of them were too strong. RPBE's error is mostly that of NH₃ and two alkanes, which it binds too weakly or not at all. In rev-vdW-DF2, 7 differences between them of over 0.2 eV (0.61 on average) were 25% off, and 100% had the right sign. So rev-vdW-DF2 missed our pass mark (0.2 eV and 25%, with differences under 50% off and 85% right in sign). Trends between faces are barely tested. No measured case had a halogen, a precursor or a large ligand, or was on Mo or a compound."], "this_network": {"fragments": 37, "steps": {"with a saddle": 43, "with no saddle on their lowest proposed path": 2, "with an estimated top": 4, "dropped, since a fragment of theirs falls apart by itself": 2}, "layers": 6}, "how_steps_are_given": "Each functional's list is the reaction energy and the barrier (electronic, in eV), and log10 of the rate constant per second at 200, 300 and 400 °C. All are for the bare face, and count from reactants that lie apart, so crowding changes them. A rate is the constant times each reactant's coverage, and a landing's is for one site at its dose's pressure. The bonds and the prefactor are rev-vdW-DF2's, and the prefactor goes with the electronic barrier at 300 °C. The lists of fastest steps rank only scissions, chosen transfers and desorption, and not additions or most other reverse steps, which may be faster.", "cycle": {"simulation": "rev-vdW-DF2's at 400 °C", "outcome": "etching; a dose converts or removes nearly all of the main solid within reach, so the amounts may depend on that assumed depth", "route": "A closed route for one unit of film, which doesn't run at any useful rate. It's pieced together from the commonest steps in any of that simulation's cycles, with a preference for taking up a co-reactant and for ordinary by-products.", "net": {"reaction": "13/4 [AlCl3]2(g) + TiI4(g) + 13/2 H2(g) → Al3Ti(s) + 13/4 AlCl2I(g) + 1/4 AlI3(g) + 13 HCl(g)", "electronic energy, and free energy at 200, 300 and 400 °C with each gas at 1 bar, in eV": {"rev-vdW-DF2": [16.4, 11.96, 11.07, 10.19], "r²SCAN+rVV10": [17.45, 13.01, 12.12, 11.24], "optB88-vdW": [17.67, 13.23, 12.34, 11.46], "RPBE": [14.76, 10.33, 9.43, 8.55]}, "agreement": "The functionals agree on the sign at 300 °C, where they differ by up to 2.91 eV, or 26% of its mean size.", "by_other_methods": {"about": "Enthalpy at 298 K, partly from measurement. The gases and the solid's free atoms are in each method, in Gaussians, with rev-vdW-DF2's vibrations. The atoms condense by their elements' measured enthalpies of sublimation (CRC Handbook, 2000), and a compound forms from its elements in rev-vdW-DF2. It has no spin–orbit coupling, whose lowering of a heavy atom would put deposition further downhill. No rate or simulation uses it. Against the tabulated enthalpies of 12 reductions of gaseous halides and oxides by H₂, the mean absolute error was 0.46 eV (20% of the mean size) in ωB97M-V, 0.55 (23%) in ωB97M(2) and 0.35 (15%) in CCSD(T). So ωB97M-V missed our pass mark (0.5 eV and 15%). On the 26 reactions by which the slabs' methods were checked, the mean absolute error was 0.72 eV (21% of the mean size) in ωB97M-V, 0.85 (25%) in ωB97M(2) and 0.32 (9.4%) in CCSD(T). On the 3 that burn ligands, the mean absolute error was 1.68 eV (2.7% of the mean size) in ωB97M-V, 1.68 (2.7%) in ωB97M(2) and 0.32 (2.1%) in CCSD(T) (on the 1 that gave a value). No scored case had Rh or Ir.", "enthalpy_at_25_°C_eV": {"CCSD(T)": 16.52, "ωB97M-V": 15.79, "ωB97M(2)": 16.52}}}, "doses": [{"dose": "TiI4", "sum": "1/12 Al3Ti(s) + TiI4(g) → 1/4 AlI3(g) + 13/12 TiI3*", "steps": [{"step": "TiI4(g) → TiI4*", "rev-vdW-DF2": [-2.44, 0.0, 3.5, 3.5, 3.5], "r²SCAN+rVV10": [-2.67, 0.0, 3.5, 3.5, 3.5], "optB88-vdW": [-2.42, 0.0, 3.5, 3.5, 3.5], "RPBE": [-1.05, 0.0, 3.5, 3.5, 3.5]}, {"step": "TiI4* → TiI3* + I*", "times": "3/4", "rev-vdW-DF2": [-0.1, 0.09, 11.6, 11.8, 11.9], "r²SCAN+rVV10": [-0.06, 0.04, 12.2, 12.2, 12.3], "optB88-vdW": [-0.08, 0.08, 11.7, 11.9, 12.0], "RPBE": [-0.22, 0.05, 12.1, 12.1, 12.2], "bonds_at_the_saddle": "Ti–I 3.66 Å", "log10_prefactor": 12.6}, {"step": "1/3 Al3Ti(s) → 1/3 Ti(s) + Al*", "times": "1/4", "reaction_energy_eV": {"rev-vdW-DF2": 0.56, "r²SCAN+rVV10": 0.66, "optB88-vdW": 0.54, "RPBE": 0.55}}, {"step": "TiI4* + Al* → TiI3* + AlI*", "times": "1/4", "rev-vdW-DF2": [-0.24, 0.29, 9.8, 10.3, 10.7], "r²SCAN+rVV10": [-0.25, 0.36, 9.0, 9.7, 10.2], "optB88-vdW": [-0.23, 0.28, 9.9, 10.4, 10.8], "RPBE": [-0.42, 0.29, 9.7, 10.3, 10.7], "bonds_at_the_saddle": "Ti–I 4.49 Å, I–Al 3.20 Å", "log10_prefactor": 12.9}, {"step": "AlI* + I* → AlI2*", "times": "1/4", "rev-vdW-DF2": [-0.3, 0.0, 12.8, 12.7, 12.6], "r²SCAN+rVV10": [-0.29, 0.0, 12.5, 12.5, 12.5], "optB88-vdW": [-0.29, 0.0, 12.7, 12.6, 12.6], "RPBE": [-0.2, 0.04, 11.9, 11.9, 12.0], "bonds_at_the_saddle": "Al–I 3.38 Å", "log10_prefactor": 12.7}, {"step": "AlI2* + I* → AlI3*", "times": "1/4", "rev-vdW-DF2": [0.03, 0.03, 11.8, 11.9, 12.0], "r²SCAN+rVV10": [0.06, 0.07, 11.5, 11.6, 11.7], "optB88-vdW": [0.04, 0.05, 11.7, 11.8, 11.9], "RPBE": [0.14, 0.15, 10.6, 10.9, 11.1], "bonds_at_the_saddle": "Al–I 3.01 Å", "log10_prefactor": 12.2}, {"step": "AlI3* → AlI3(g)", "times": "1/4", "rev-vdW-DF2": [2.43, 2.43, -8.1, -3.8, -0.8], "r²SCAN+rVV10": [2.47, 2.47, -8.6, -4.2, -1.1], "optB88-vdW": [2.38, 2.38, -7.5, -3.3, -0.4], "RPBE": [1.36, 1.36, 3.3, 5.7, 7.3], "log10_prefactor": 17.6}, {"step": "Ti(s) → Ti*", "times": "1/12", "reaction_energy_eV": {"rev-vdW-DF2": 0.8, "r²SCAN+rVV10": 0.58, "optB88-vdW": 0.79, "RPBE": 0.67}}, {"step": "Ti* + I* → TiI*", "times": "1/12", "rev-vdW-DF2": [-0.76, 0.09, 11.2, 11.4, 11.5], "r²SCAN+rVV10": [-0.86, 0.12, 10.9, 11.1, 11.3], "optB88-vdW": [-0.76, 0.07, 11.5, 11.6, 11.7], "RPBE": [-0.89, 0.06, 11.5, 11.6, 11.7], "bonds_at_the_saddle": "Ti–I 4.96 Å", "log10_prefactor": 12.2}, {"step": "TiI* + I* → TiI2*", "times": "1/12", "rev-vdW-DF2": [-0.56, 0.12, 11.0, 11.2, 11.4], "r²SCAN+rVV10": [-0.5, 0.18, 10.3, 10.7, 10.9], "optB88-vdW": [-0.55, 0.1, 11.3, 11.4, 11.6], "RPBE": [-0.33, 0.27, 9.5, 10.0, 10.3], "bonds_at_the_saddle": "Ti–I 4.71 Å", "log10_prefactor": 12.3}, {"step": "TiI2* + I* → TiI3*", "times": "1/12", "rev-vdW-DF2": [-0.16, 0.17, 10.3, 10.6, 10.9], "r²SCAN+rVV10": [-0.1, 0.2, 10.0, 10.4, 10.6], "optB88-vdW": [-0.13, 0.14, 10.6, 10.9, 11.1], "RPBE": [-0.01, 0.21, 9.9, 10.3, 10.6], "bonds_at_the_saddle": "Ti–I 4.68 Å", "log10_prefactor": 12.1}]}, {"dose": "AlCl3", "sum": "13/4 [AlCl3]2(g) + 13/12 TiI3* → 13/12 Al3Ti(s) + 13/4 AlCl2I(g) + 13 Cl*", "steps": [{"step": "[AlCl3]2(g) → 2 AlCl3*", "times": "13/4", "rev-vdW-DF2": [-2.87, 0.0, 4.6, 3.9, 2.5], "r²SCAN+rVV10": [-2.85, 0.0, 4.7, 4.5, 3.7], "optB88-vdW": [-2.8, 0.0, 4.7, 4.1, 2.8], "RPBE": [-1.52, 0.0, 2.6, 1.1, 0.0]}, {"step": "AlCl3* → AlCl2* + Cl*", "times": "13/2", "rev-vdW-DF2": [0.2, 0.24, 10.2, 10.7, 11.0], "r²SCAN+rVV10": [0.23, 0.29, 9.7, 10.3, 10.6], "optB88-vdW": [0.22, 0.26, 10.1, 10.6, 10.9], "RPBE": [0.14, 0.25, 10.2, 10.6, 11.0], "bonds_at_the_saddle": "Al–Cl 3.10 Å", "log10_prefactor": 12.8}, {"step": "TiI3* → TiI2* + I*", "times": "13/12", "rev-vdW-DF2": [0.16, 0.33, 8.6, 9.2, 9.7], "r²SCAN+rVV10": [0.1, 0.3, 8.9, 9.5, 9.9], "optB88-vdW": [0.13, 0.27, 9.2, 9.7, 10.1], "RPBE": [0.01, 0.21, 9.9, 10.3, 10.6], "bonds_at_the_saddle": "Ti–I 4.68 Å", "log10_prefactor": 12.2}, {"step": "AlCl2* → AlCl* + Cl*", "times": "13/4", "rev-vdW-DF2": [0.34, 0.36, 8.8, 9.5, 10.0], "r²SCAN+rVV10": [0.35, 0.4, 8.5, 9.2, 9.7], "optB88-vdW": [0.34, 0.36, 8.9, 9.5, 10.0], "RPBE": [0.27, 0.33, 9.1, 9.8, 10.2], "bonds_at_the_saddle": "Al–Cl 3.19 Å", "log10_prefactor": 12.7}, {"step": "TiI2* → TiI* + I*", "times": "13/12", "rev-vdW-DF2": [0.56, 0.68, 5.0, 6.2, 7.1], "r²SCAN+rVV10": [0.5, 0.68, 4.9, 6.2, 7.1], "optB88-vdW": [0.55, 0.65, 5.3, 6.5, 7.3], "RPBE": [0.33, 0.6, 5.9, 7.0, 7.8], "bonds_at_the_saddle": "Ti–I 4.71 Å", "log10_prefactor": 12.2}, {"step": "AlCl* → Al* + Cl*", "times": "13/4", "rev-vdW-DF2": [0.28, 0.68, 5.3, 6.5, 7.4], "r²SCAN+rVV10": [0.35, 0.83, 3.6, 5.2, 6.3], "optB88-vdW": [0.28, 0.67, 5.4, 6.6, 7.5], "RPBE": [0.33, 0.73, 4.8, 6.1, 7.1], "bonds_at_the_saddle": "Al–Cl 2.77 Å", "log10_prefactor": 12.5}, {"step": "TiI* → Ti* + I*", "times": "13/12", "rev-vdW-DF2": [0.76, 0.85, 3.4, 4.9, 6.0], "r²SCAN+rVV10": [0.86, 0.98, 2.0, 3.8, 5.0], "optB88-vdW": [0.76, 0.83, 3.5, 5.1, 6.1], "RPBE": [0.89, 0.95, 2.2, 4.0, 5.2], "bonds_at_the_saddle": "Ti–I 4.96 Å", "log10_prefactor": 12.4}, {"step": "AlCl2* + I* → AlCl2I*", "times": "13/4", "rev-vdW-DF2": [-0.07, 0.01, 11.7, 11.7, 11.8], "r²SCAN+rVV10": [-0.06, 0.02, 11.7, 11.7, 11.7], "optB88-vdW": [-0.08, 0.01, 11.8, 11.8, 11.8], "RPBE": [0.04, 0.1, 10.8, 11.0, 11.1], "bonds_at_the_saddle": "Al–I 3.10 Å", "log10_prefactor": 11.8}, {"step": "AlCl2I* → AlCl2I(g)", "times": "13/4", "rev-vdW-DF2": [2.2, 2.2, -5.4, -1.5, 1.2], "r²SCAN+rVV10": [2.26, 2.26, -6.1, -2.0, 0.7], "optB88-vdW": [2.18, 2.18, -5.1, -1.3, 1.4], "RPBE": [1.26, 1.26, 4.6, 6.8, 8.2], "log10_prefactor": 17.9}, {"step": "Ti* → Ti(s)", "times": "13/12", "reaction_energy_eV": {"rev-vdW-DF2": -0.8, "r²SCAN+rVV10": -0.58, "optB88-vdW": -0.79, "RPBE": -0.67}}, {"step": "1/3 Ti(s) + Al* → 1/3 Al3Ti(s)", "times": "13/4", "reaction_energy_eV": {"rev-vdW-DF2": -0.56, "r²SCAN+rVV10": -0.66, "optB88-vdW": -0.54, "RPBE": -0.55}}]}, {"dose": "H2", "sum": "13/2 H2(g) + 13 Cl* → 13 HCl(g)", "steps": [{"step": "H2(g) → H2*", "times": "13/2", "rev-vdW-DF2": [-0.05, 0.0, 5.8, 5.7, 5.7], "r²SCAN+rVV10": [-0.05, 0.0, 5.8, 5.7, 5.7], "optB88-vdW": [-0.06, 0.0, 5.8, 5.7, 5.7], "RPBE": [0.01, 0.01, 5.8, 5.7, 5.7]}, {"step": "H2* → 2 H*", "times": "13/2", "note": "Its top is the highest of several saddles.", "rev-vdW-DF2": [-0.25, 0.45, 5.3, 6.2, 6.7], "r²SCAN+rVV10": [-0.32, 0.46, 5.3, 6.2, 6.7], "optB88-vdW": [-0.21, 0.47, 5.2, 6.0, 6.6], "RPBE": [0.02, 0.55, 4.3, 5.3, 6.0], "bonds_at_the_saddle": "H–H 0.78 Å", "log10_prefactor": 10.2}, {"step": "Cl* + H* → HCl*", "times": "13", "rev-vdW-DF2": [1.32, 1.48, -1.5, 1.1, 3.0], "r²SCAN+rVV10": [1.41, 1.61, -2.8, 0.0, 2.1], "optB88-vdW": [1.36, 1.55, -2.2, 0.6, 2.5], "RPBE": [1.08, 1.4, -0.7, 1.8, 3.6], "bonds_at_the_saddle": "Cl–H 1.51 Å", "log10_prefactor": 14.2}, {"step": "HCl* → HCl(g)", "times": "13", "rev-vdW-DF2": [0.25, 0.25, 11.3, 11.6, 11.8], "r²SCAN+rVV10": [0.24, 0.24, 11.4, 11.7, 11.9], "optB88-vdW": [0.27, 0.27, 11.1, 11.4, 11.7], "RPBE": [0.03, 0.03, 13.0, 13.1, 13.1], "log10_prefactor": 13.8}]}]}, "competing_reactions": {"fastest_steps_of_each_reactant_and_ligand": {"TiI4*": [{"step": "TiI4* → TiI3* + I*", "values": "as above"}, {"step": "TiI4* + AlCl2* → AlCl2I* + TiI3*", "rev-vdW-DF2": [-0.16, 0.21, 10.0, 10.3, 10.6], "r²SCAN+rVV10": [-0.12, 0.23, 9.7, 10.2, 10.5], "optB88-vdW": [-0.16, 0.22, 9.8, 10.2, 10.5], "RPBE": [-0.18, 0.42, 7.8, 8.5, 9.1], "bonds_at_the_saddle": "Ti–I 3.02 Å, I–Al 2.95 Å", "log10_prefactor": 12.2}, {"step": "TiI4* + Al* → TiI3* + AlI*", "values": "as above"}, {"step": "TiI4* → TiI4(g)", "rev-vdW-DF2": [2.44, 2.44, -7.6, -3.3, -0.3], "r²SCAN+rVV10": [2.67, 2.67, -10.1, -5.3, -2.0], "optB88-vdW": [2.42, 2.42, -7.4, -3.1, -0.1], "RPBE": [1.05, 1.05, 7.1, 8.9, 10.1], "log10_prefactor": 18.1}], "AlCl3*": [{"step": "AlCl3* → AlCl2* + Cl*", "values": "as above"}, {"step": "TiI4* + AlCl3* → AlCl3I* + TiI3*", "note": "Its top isn't a converged saddle, but is held where a learned potential's was.", "rev-vdW-DF2": [0.76, 1.45, -2.4, 0.3, 2.2], "r²SCAN+rVV10": [0.87, 1.64, -4.3, -1.3, 0.8], "optB88-vdW": [0.65, 1.36, -1.4, 1.1, 2.9], "RPBE": [0.49, 1.61, -4.1, -1.1, 1.0], "log10_prefactor": 13.1}, {"step": "AlCl3* → AlCl3(g)", "rev-vdW-DF2": [2.06, 2.06, -4.8, -1.2, 1.4], "r²SCAN+rVV10": [2.14, 2.14, -5.7, -1.9, 0.8], "optB88-vdW": [2.05, 2.05, -4.6, -1.0, 1.5], "RPBE": [1.22, 1.22, 4.2, 6.3, 7.7], "log10_prefactor": 17.0}], "H2*": [{"step": "H2* → H2(g)", "rev-vdW-DF2": [0.05, 0.05, 11.3, 11.2, 11.1], "r²SCAN+rVV10": [0.05, 0.05, 11.3, 11.2, 11.2], "optB88-vdW": [0.06, 0.06, 11.1, 11.1, 11.0], "RPBE": [-0.01, 0.0, 11.9, 11.8, 11.6], "log10_prefactor": 11.7}, {"step": "H2* → 2 H*", "values": "as above"}, {"step": "H2* + I* → HI* + H*", "rev-vdW-DF2": [1.19, 1.47, -4.9, -2.4, -0.6], "r²SCAN+rVV10": [1.24, 1.51, -5.3, -2.7, -0.8], "optB88-vdW": [1.24, 1.51, -5.2, -2.6, -0.8], "RPBE": [1.3, 1.53, -5.5, -2.8, -0.9], "bonds_at_the_saddle": "H–H 2.23 Å, H–I 1.66 Å", "log10_prefactor": 10.6}]}, "the_precursor_alone": {"about": "One dose and purge of the precursor on the clean face at 400 °C, in rev-vdW-DF2's simulation.", "gases_given_off_less_taken_up_per_nm2": {"TiI3(g)": 46, "TiI4(g)": -43, "AlI3(g)": 10, "AlI(g)": 0.3}, "left_on_each_nm2": {"I*": 1.8, "TiI3*": 0.4, "AlI2*": 0.39, "TiI2*": 0.23}, "one_of_its_routes": "1/12 Al3Ti(s) + TiI4(g) → 1/4 AlI3(g) + 13/12 TiI3(g)", "steps": [{"step": "TiI4(g) → TiI4*", "values": "as above"}, {"step": "TiI4* → TiI3* + I*", "values": "as above"}, {"step": "TiI3* → TiI3(g)", "times": "13/12", "rev-vdW-DF2": [3.04, 3.04, -13.8, -8.3, -4.5], "r²SCAN+rVV10": [3.02, 3.02, -13.5, -8.1, -4.3], "optB88-vdW": [2.97, 2.97, -13.0, -7.7, -3.9], "RPBE": [1.77, 1.77, -0.2, 2.9, 5.0], "log10_prefactor": 18.5}, {"step": "1/3 Al3Ti(s) → 1/3 Ti(s) + Al*", "times": "1/4", "values": "as above"}, {"step": "Ti(s) → Ti*", "times": "1/12", "values": "as above"}, {"step": "Al* + I* → AlI*", "times": "1/4", "rev-vdW-DF2": [-0.14, 0.38, 8.3, 9.0, 9.5], "r²SCAN+rVV10": [-0.19, 0.43, 7.7, 8.5, 9.1], "optB88-vdW": [-0.15, 0.38, 8.3, 9.0, 9.5], "RPBE": [-0.2, 0.37, 8.4, 9.0, 9.5], "bonds_at_the_saddle": "Al–I 3.02 Å", "log10_prefactor": 12.3}, {"step": "AlI* + I* → AlI2*", "times": "1/4", "values": "as above"}, {"step": "AlI2* + I* → AlI3*", "times": "1/4", "values": "as above"}, {"step": "AlI3* → AlI3(g)", "times": "1/4", "values": "as above"}, {"step": "Ti* + I* → TiI*", "times": "1/12", "values": "as above"}, {"step": "TiI* + I* → TiI2*", "times": "1/12", "values": "as above"}, {"step": "TiI2* + I* → TiI3*", "times": "1/12", "values": "as above"}]}, "by_thermodynamics": {"about": "Each reactant's most favourable overall reaction by itself or with the film, whatever its rate, among the calculated solids and this network's gases, by rev-vdW-DF2's free energy at 300 °C.", "TiI4": "none", "AlCl3": {"reaction": "AlCl3(g) → 1/2 [AlCl3]2(g)", "electronic energy, and free energy at 200, 300 and 400 °C with each gas at 1 bar, in eV": {"rev-vdW-DF2": [-0.63, -0.22, -0.14, -0.06], "r²SCAN+rVV10": [-0.72, -0.3, -0.23, -0.15], "optB88-vdW": [-0.65, -0.24, -0.16, -0.08], "RPBE": [-0.46, -0.05, 0.03, 0.11]}, "agreement": "The functionals disagree on the sign at 300 °C, where they differ by up to 0.26 eV, or 186% of its mean size."}, "H2": "none"}, "decomposition_in_the_gas": {"method": "Single points in Gaussian bases in our DFT code, on PBE0-D3(BJ) structures, for the single steps that a search with the learned potential OrbMol-v2 found likeliest. Saddles have transition-state theory's rates, and bonds that break without one a ceiling, from rejoining at every collision. The rates are for 10 Pa of the vapour in 100 Pa of N2, and are forward ones alone, so less is lost where the products rejoin. Surfaces, chains and routes of several steps aren't counted, and can be far faster. Against 5 measured rates of silanes' and aluminium alkyls' eliminations at high pressure, the rates were off by a mean factor of 18.1 in ωB97M-V, 19.8 in PBE0-D3(BJ) and 86.0 in r²SCAN-D4. As free-energy barriers, in ωB97M-V, 8 differences between them of over 0.2 eV (0.68 on average) were 29% off, and 100% had the right sign. So ωB97M-V missed our pass mark (tenfold, with differences under 50% off and 85% right in sign). No transition metal's rate was checked, nor the slowing at low pressure. These rates aren't in the simulation.", "TiI4": {"fastest_at_400_°C": "TiI4 → TiI3 + I", "doubts": ["Some of these results are doubtful; see the notes after them."], "log10 of a ceiling on the calculated channels' forward rate per second at 200, 300 and 400 °C": {"ωB97M-V": [-5.8, -2.7, -0.6], "PBE0-D3(BJ)": [-9.5, -5.7, -3.1], "r²SCAN-D4": [-12.3, -7.9, -4.9], "ωB97M(2)": [-12.8, -8.3, -5.2], "CCSD(T)": [-11.4, -7.2, -4.3]}, "notes_on_the_results": {"doubts": ["ωB97M-V's energy of TiI4 → TiI3 + I is 59 kJ/mol below CCSD(T)'s 280 (both electronic), so the main value is unsure."]}}, "AlCl3": {"fastest_at_400_°C": "AlCl3 → AlCl2 + Cl", "log10 of a ceiling on the calculated channels' forward rate per second at 200, 300 and 400 °C": {"ωB97M-V": [-40.4, -30.4, -24.0], "PBE0-D3(BJ)": [-38.6, -28.8, -22.6], "r²SCAN-D4": [-38.8, -29.1, -22.9], "ωB97M(2)": [-39.3, -29.6, -23.4], "CCSD(T)": [-39.3, -29.6, -23.4]}, "notes_on_the_results": {"doubts": ["The splitting of Al2Cl6 isn't counted as decomposition. In ωB97M-V, 0.134% of the formula units in 10 Pa are single AlCl3 at 100 °C, and 99.8% at 400 °C. The total lacks their reactions with each other, and the oligomers' own channels."]}}, "H2": {"fastest_at_400_°C": "H2 → 2 H", "log10 of a ceiling on the calculated channels' forward rate per second at 200, 300 and 400 °C": {"ωB97M-V": [-39.8, -31.6, -25.8], "PBE0-D3(BJ)": [-38.0, -30.1, -24.5], "r²SCAN-D4": [-39.4, -31.3, -25.6], "ωB97M(2)": [-39.8, -31.6, -25.8], "CCSD(T)": [-40.2, -31.9, -26.1]}}}}, "simulated_growth": {"about": "Simulated every 25 °C. Growth is the metal's atoms a nm² in the last cycle, and counts from 0.15. It's unlimited, as in chemical vapour deposition, if it's over 30 or if a dose of the precursor by itself still deposits over a quarter as much after 200 to 1,900 s of it, on the shared steps, which lack any traps or routes that this cycle's add. That deposit may then still be changing, by tenfold or more. What one reactant deposits otherwise is named at about that share, and etching is a net loss of the metal. Such rates assume an endless supply of gas. Self-limited growth needn't be saturated, since the cycle may clear the residues that stop a reactant by itself. A window is where growth is self-limited, the metal's share of the deposit is within 9 at.% of the film's, the precursor doesn't go on depositing with its residues, and no foreign solid is named. One is named only if it's favoured at the end of every dose (in unlimited growth, of the precursor's), among the elements and the incomplete set of compounds, nearly all binary, that were calculated. The face also has to hold over one atom a nm² of each of its foreign elements, even if only in whole ligands, so a solid may be favoured within a window too. Of several, the one that gains most for each of its atoms is named, though another may be more stable. All four functionals put every checked deposition from a halide, a carbonyl or RuO4 too far uphill, by about half of its enthalpy's mean size, so a lack of growth, or etching, may be false even where they agree.", "doubt": "TiI3 (which is assumed to be as volatile as TiBr3) leaves as fast as its vapour pressure in the model allows at 200 to 275 °C in r²SCAN+rVV10; 200 to 225 °C in optB88-vdW. That rate is an upper bound, and the pressure can be several powers of ten off, so any etching, onset or end of growth there is unsure. In rev-vdW-DF2 at 275 to 400 °C a dose converts or removes nearly all of the main solid in the one layer within reach, so with a deeper reach it might go on. Near or below the simulated amounts of Cl*, DFT's layers rebuild the face or react, so their saturation is unsure, and a real face may go on reacting.", "rev-vdW-DF2": {"outcomes": {"50 to 75 °C": "no growth of Al3Ti", "100 to 150 °C": "no growth of Al3Ti, with solid TiCl2 favoured", "175 to 250 °C": "no growth of Al3Ti", "275 °C": "no growth of Al3Ti; a dose converts or removes nearly all of the main solid within reach, so the amounts may depend on that assumed depth", "300 to 650 °C": "etching; a dose converts or removes nearly all of the main solid within reach, so the amounts may depend on that assumed depth"}, "°C": [100, 150, 200, 250, 300, 350, 400], "Ti in a cycle": [0.0079, 0, -0.0068, -0.038, -0.63, -3.8, -3.8], "Al in a cycle": [-0.01, 0, -0.02, -0.11, -1.9, -11, -11], "Ti from the precursor alone": [0, 0, -0.011, -0.039, "etches all within reach", "etches all within reach", "etches all within reach"], "at_275_°C_where_the_cycles_give_no_growth": {"left_on_each_nm2": {"AlCl2*": 0.9, "AlCl3*": 0.19, "TiCl4*": 0.17, "Cl*": 0.16}}}, "r²SCAN+rVV10": {"outcomes": {"50 to 100 °C": "no growth of Al3Ti", "125 °C": "no growth of Al3Ti, with solid Ti7Cl16 favoured", "150 to 225 °C": "no growth of Al3Ti", "250 °C": "etching", "275 to 650 °C": "etching; a dose converts or removes nearly all of the main solid within reach, so the amounts may depend on that assumed depth"}, "°C": [100, 150, 200, 250, 300, 350, 400], "Ti in a cycle": [0.0067, 0, -0.0079, -0.45, -3.7, -3.8, -3.8], "Al in a cycle": [-0.0081, 0, -0.024, -1.4, -11, -11, -11], "Ti from the precursor alone": [0, -0.013, -0.022, "etches all within reach", "etches all within reach", "etches all within reach", "etches all within reach"], "at_225_°C_where_the_cycles_give_no_growth": {"left_on_each_nm2": {"AlCl3*": 1.3, "AlCl2*": 1.2, "I*": 0.82, "TiI2*": 0.45}}}, "optB88-vdW": {"outcomes": {"50 to 75 °C": "no growth of Al3Ti", "100 °C": "no growth of Al3Ti, with solid Ti7Cl16 favoured", "125 °C": "no growth of Al3Ti, with solid TiCl2 favoured", "150 °C": "no growth of Al3Ti, with solid Ti7Cl16 favoured", "175 to 225 °C": "no growth of Al3Ti", "250 °C": "no growth of Al3Ti; a dose converts or removes nearly all of the main solid within reach, so the amounts may depend on that assumed depth", "275 to 650 °C": "etching; a dose converts or removes nearly all of the main solid within reach, so the amounts may depend on that assumed depth"}, "°C": [100, 150, 200, 250, 300, 350, 400], "Ti in a cycle": [0.012, 0, 0, -0.1, -2.6, -3.8, -3.8], "Al in a cycle": [-0.016, 0, -0.011, -0.31, -7.8, -11, -11], "Ti from the precursor alone": [0, 0, -0.0059, "etches all within reach", "etches all within reach", "etches all within reach", "etches all within reach"], "at_250_°C_where_the_cycles_give_no_growth": {"left_on_each_nm2": {"TiCl4*": 0.86, "AlCl2*": 0.66, "AlCl3*": 0.26, "Cl*": 0.14}}}, "RPBE": {"outcomes": {"50 to 150 °C": "no growth of Al3Ti", "175 °C": "etching", "200 to 650 °C": "etching; a dose converts or removes nearly all of the main solid within reach, so the amounts may depend on that assumed depth"}, "°C": [100, 150, 200, 250, 300, 350, 400], "Ti in a cycle": [-0.0052, -0.14, -1.6, -3.8, -3.8, -3.8, -3.8], "Al in a cycle": [-0.015, -0.43, -4.8, -11, -11, -11, -11], "Ti from the precursor alone": [0.011, "etches all within reach", "etches all within reach", "etches all within reach", "etches all within reach", "etches all within reach", "etches all within reach"], "at_150_°C_where_the_cycles_give_no_growth": {"left_on_each_nm2": {}}}, "rev-vdW-DF2, if every adsorbate crowds every other": {"50 to 275 °C": "no growth of Al3Ti", "300 to 650 °C": "etching; a dose converts or removes nearly all of the main solid within reach, so the amounts may depend on that assumed depth"}, "rev-vdW-DF2, if a metal atom can join or leave the film with one halogen, as at a kink": {"50 °C": "no growth of Al3Ti, with solid TiCl2 favoured", "75 to 100 °C": "no growth of Al3Ti", "125 to 225 °C": "no growth of Al3Ti; a dose converts or removes nearly all of the main solid within reach, so the amounts may depend on that assumed depth", "250 to 650 °C": "etching; a dose converts or removes nearly all of the main solid within reach, so the amounts may depend on that assumed depth"}}, "one_simulated_cycle": {"about": "Cycle 3 of rev-vdW-DF2's simulation at 400 °C, on each nm². Only the largest amounts are given.", "doses": [{"dose": "TiI4", "gases_given_off_less_taken_up": {"TiI3(g)": 45, "TiI4(g)": -43, "AlI3(g)": 9.5, "AlClI2(g)": 0.44, "AlI(g)": 0.28, "AlCl2I(g)": 0.1, "TiCl4(g)": 0.1}, "left_after_its_purge": {"I*": 1.8, "TiI3*": 0.4, "AlI2*": 0.38, "TiI2*": 0.23}, "change_in_solids": {"Al3Ti(s)": -3.7, "TiAl2(s)": 0.12, "TiAl(s)": 0.026}}, {"dose": "AlCl3", "gases_given_off_less_taken_up": {"AlCl3(g)": -7.7, "AlCl(g)": 4.4, "AlCl2I(g)": 4.3, "TiCl4(g)": 0.83, "[AlCl3]2(g)": -0.082, "AlClI2(g)": 0.0058}, "left_after_its_purge": {"Cl*": 7.1}, "change_in_solids": {"TiAl2(s)": -0.12, "Al3Ti(s)": -0.053, "TiAl(s)": -0.026}}, {"dose": "H2", "gases_given_off_less_taken_up": {"HCl(g)": 6.0, "H2(g)": -3.0}, "left_after_its_purge": {"Cl*": 1.1}, "change_in_solids": {}}]}, "simulated_window_up_to_400_°C": {"rev-vdW-DF2": "none", "r²SCAN+rVV10": "none", "optB88-vdW": "none", "RPBE": "none", "agreement": "No functional has one.", "rev-vdW-DF2, if every adsorbate crowds every other": "none", "rev-vdW-DF2, if a metal atom can join or leave the film with one halogen, as at a kink": "none"}}